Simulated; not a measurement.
{"formula": "C11H13FO4", "space_group": "C2", "property": "orbital make-up of the electronic states", "method": {"name": "r²SCAN+rVV10, with Löwdin's projections of the states", "program": "our DFT code", "known_error": "In our tests on 61 crystals, our DFT code and VASP agreed within 0.05 eV on a centre and 1 point on a share nine times in ten, but another choice of orbitals often changes a share by 10 to 60% of itself, and typically moves a centre by 0.1 eV, or by 0.3 for an early metal's d and 0.7 for a metal's p."}, "notes": ["Our DFT code projects the states on free atoms' orbitals, made orthogonal by Löwdin's method, and our own script averages over energy, so counts and shares are approximate.", "A shell's centre is the mean energy of the middle 80% of its filled states, over all its element's atoms, and its marks are the means around their 10% and 90% points. Its count includes its share of the bonds, so a formally empty shell has one too.", "Energies are from the valence-band top, and states are counted down to −12 eV. A shell may have gaps between its marks, so its centre is a mean and needn't be a level. Weight in a distant band can pull a mark far out, and the centre too.", "The shares of the highest filled and the lowest empty state are means over any states that are degenerate with them. Those within 0.3 eV can differ, since a flatter band nearby can outweigh that state.", "The rest of the states lies in shells that aren't named, such as most elements' outer s, or in no orbital, as between the atoms.", "The remaining notes are on the crystal's structure and ground state.", "In a crystal of molecules, the gap in r²SCAN+rVV10 was typically 35 to 45% narrower than by G₀W₀ in our tests."], "caution": "Some of these results are doubtful; see the notes after them.", "structure": {"cell": {"a": 13.048, "b": 5.018, "c": 15.247, "beta": 101.68}, "sites": [["C", "4c", 0.0418, 0, 0.3972], ["C", "4c", 0.0655, 0.8098, 0.3388], ["C", "4c", 0.0997, 0.2188, 0.8334], ["C", "4c", 0.1198, 0.1783, 0.4354], ["C", "4c", 0.1513, 0.7087, 0.1497], ["C", "4c", 0.1625, 0.7889, 0.3151], ["C", "4c", 0.1803, 0.5936, 0.2451], ["C", "4c", 0.1819, 0.0083, 0.8296], ["C", "4c", 0.2185, 0.5398, 0.0996], ["C", "4c", 0.2186, 0.1617, 0.4146], ["C", "4c", 0.2393, 0.9699, 0.3547], ["H", "4c", 0.0206, 0.5222, 0.0996], ["H", "4c", 0.0367, 1.0075, 0.5897], ["H", "4c", 0.0186, 0.0262, 0.9092], ["H", "4c", 0.0382, 0.2042, 0.7731], ["H", "4c", 0.1035, 0.3313, 0.4809], ["H", "4c", 0.1344, 0.4171, 0.8348], ["H", "4c", 0.1303, 0.2794, 0.0189], ["H", "4c", 0.1356, 0.4099, 0.249], ["H", "4c", 0.1483, 0.8105, 0.8345], ["H", "4c", 0.1765, 0.9161, 0.1508], ["H", "4c", 0.1842, 0.4593, 0.6625], ["H", "4c", 0.2325, 0.6389, 0.0391], ["H", "4c", 0.2209, 0.8014, 0.5558], ["O", "4c", 0.0435, 0.707, 0.1111], ["O", "4c", 0.0559, 0.197, 0.912], ["O", "4c", 0.1733, 0.2849, 0.0793], ["O", "4c", 0.211, 0.0334, 0.7437], ["F", "4c", 0.011, 0.6371, 0.6978]], "relaxed_in": "r²SCAN+rVV10", "starting_structure": "a measured one from the Crystallography Open Database"}, "values": {"filled_shells": {"C 2p": {"electrons_per_atom": 2.7, "centre_eV": -4.93, "lower_mark_eV": -9.3, "upper_mark_eV": -0.8}, "H 1s": {"electrons_per_atom": 0.6, "centre_eV": -5.68, "lower_mark_eV": -10.1, "upper_mark_eV": -2.1}, "O 2p": {"electrons_per_atom": 4.7, "centre_eV": -4.05, "lower_mark_eV": -8.7, "upper_mark_eV": -0.9}, "F 2p": {"electrons_per_atom": 5.3, "centre_eV": -5.67, "lower_mark_eV": -9.0, "upper_mark_eV": -2.9}}, "shares_within_0.3_eV_of_the_valence_band_top_percent": {"C 2p": 59, "O 2p": 30, "H 1s": 6, "F 2p": 4, "the rest": 2}, "shares_within_0.3_eV_of_the_conduction_band_bottom_percent": {"C 2p": 89, "H 1s": 2, "O 2p": 1, "the rest": 8}, "shares_of_the_highest_filled_state_percent": {"C 2p": 67, "O 2p": 22, "F 2p": 5, "H 1s": 5, "the rest": 2}, "shares_of_the_lowest_empty_state_percent": {"C 2p": 90, "H 1s": 2, "O 2p": 1, "the rest": 8}}, "ground_state": {"method": "r²SCAN+rVV10", "program": "our DFT code", "energy_above_hull_meV_per_atom": 228, "magnetic_order": "none"}, "notes_on_the_results": {"notes": ["What a shell has below the lowest energy that is counted, as in the 2s bands of N, O and F, is left out, so its count can be short. That limit may run through a band here, so the marks and centres of H 1s may depend on it."]}, "run_times": {"this_property": ["Our DFT code, r²SCAN+rVV10 single point with density of states (58 atoms, 108 k-points, 576-point k-mesh for the density of states): 2.2 min on 16 vCPUs (AMD EPYC)."]}}